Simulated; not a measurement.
{"series": "insertion in a surface bond, as the reaction changes (crystal: Si; face: (001)-2×1; cover of the other sites: H; strain: strained by −1.5% in its plane; at a surface Si atom)", "what_changes": "the reaction", "about": "These values are gathered from the members' own records, and the series may have further members that aren't given here. A pair of members is compared in the methods that have both. The methods disagree on it if two put it in opposite orders, each by more than any stated margin, and it's otherwise too close to tell if one is within that margin. Signs are counted likewise. A percentage is null where the mean size is within the margin. Agreement between methods doesn't show that they're right.", "quantities": [{"quantity": "the largest rise on the whole way from the reactants to the products, any desorption included, in eV", "methods_and_checks": [{"for": ["SiCl₂(g) + H* → SiHCl₂*"], "about": "Plane-wave PAW DFT on slabs in the DFT code, with no zero-point terms. A learned potential proposed the structures, r²SCAN+rVV10 converged them, and any other method is a single point on those. This sort of step hasn't been checked against measurements. Where 17 of our saddles' energies from the gas were set against experiments, mostly for small molecules on silicon and metals, r²SCAN+rVV10 was off by 0.38 eV on average (70% of their mean size), and too low in 16. On the same structures the error was 0.30 eV (55%) in rev-vdW-DF2, 0.28 eV (51%) in RPBE. RPBE has no dispersion term, so can put a state that dispersion binds, as it does a large adsorbed molecule, far too high. The methods' agreement is therefore also counted without it."}, {"for": ["SiH₂(g) + H* → SiH₃*"], "about": "Plane-wave PAW DFT on slabs in the DFT code, with no zero-point terms. A learned potential proposed the structures, r²SCAN+rVV10 converged them, and any other method is a single point on those. This sort of step hasn't been checked against measurements. Where 17 of our saddles' energies from the gas were set against experiments, mostly for small molecules on silicon and metals, r²SCAN+rVV10 was off by 0.38 eV on average (70% of their mean size), and too low in 16. On the same structures the error was 0.30 eV (55%) in rev-vdW-DF2, 0.28 eV (51%) in RPBE. RPBE has no dispersion term, so can put a state that dispersion binds, as it does a large adsorbed molecule, far too high. The methods' agreement is therefore also counted without it. A value “on a cluster” is a hybrid's on the slab, corrected to the named method on a cluster that is cut from it, and so isn't independent of that hybrid's."}], "members": [{"member": "SiCl₂(g) + H* → SiHCl₂*", "r²SCAN+rVV10": 0.53, "HSE06-D3(BJ)": 0.71, "rev-vdW-DF2": 0.62, "RPBE": 0.78, "ωB97M-V": 0.77}, {"member": "SiH₂(g) + H* → SiH₃*", "note": "No saddle was found. Its own record lists a doubt.", "r²SCAN+rVV10": 0.0}]}, {"quantity": "the reaction energy, in eV", "methods_and_checks": [{"for": ["SiCl₂(g) + H* → SiHCl₂*"], "about": "Plane-wave PAW DFT on slabs in the DFT code, with no zero-point terms. A learned potential proposed the structures, r²SCAN+rVV10 converged them, and any other method is a single point on those. This sort of step hasn't been checked against measurements. Where 17 of our saddles' energies from the gas were set against experiments, mostly for small molecules on silicon and metals, r²SCAN+rVV10 was off by 0.38 eV on average (70% of their mean size), and too low in 16. On the same structures the error was 0.30 eV (55%) in rev-vdW-DF2, 0.28 eV (51%) in RPBE. RPBE has no dispersion term, so can put a state that dispersion binds, as it does a large adsorbed molecule, far too high. The methods' agreement is therefore also counted without it."}, {"for": ["SiH₂(g) + H* → SiH₃*"], "about": "Plane-wave PAW DFT on slabs in the DFT code, with no zero-point terms. A learned potential proposed the structures, r²SCAN+rVV10 converged them, and any other method is a single point on those. This sort of step hasn't been checked against measurements. Where 17 of our saddles' energies from the gas were set against experiments, mostly for small molecules on silicon and metals, r²SCAN+rVV10 was off by 0.38 eV on average (70% of their mean size), and too low in 16. On the same structures the error was 0.30 eV (55%) in rev-vdW-DF2, 0.28 eV (51%) in RPBE. RPBE has no dispersion term, so can put a state that dispersion binds, as it does a large adsorbed molecule, far too high. The methods' agreement is therefore also counted without it. A value “on a cluster” is a hybrid's on the slab, corrected to the named method on a cluster that is cut from it, and so isn't independent of that hybrid's."}], "members": [{"member": "SiCl₂(g) + H* → SiHCl₂*", "r²SCAN+rVV10": -2.01, "HSE06-D3(BJ)": -2.17, "rev-vdW-DF2": -1.72, "RPBE": -1.07, "ωB97M-V": -1.81}, {"member": "SiH₂(g) + H* → SiH₃*", "note": "Its own record lists a doubt.", "r²SCAN+rVV10": -2.98, "CCSD(T) on a cluster": -2.74, "HSE06-D3(BJ)": -3.04, "rev-vdW-DF2": -2.75, "RPBE": -2.46, "ωB97M-V": -2.68}], "agreement": {"margin": 0.03, "all methods but RPBE and CCSD(T) on a cluster": {"on_each_member's_sign": {"agree": 2, "disagree": 0}, "on_each_pair's_order": {"agree": 1, "disagree": 0}}, "all methods": {"on_each_member's_sign": {"agree": 2, "disagree": 0}, "on_each_pair's_order": {"agree": 1, "disagree": 0}}, "HSE06-D3(BJ) against r²SCAN+rVV10": {"on_each_member's_sign": {"agree": 2, "disagree": 0}, "on_each_pair's_order": {"agree": 1, "disagree": 0}, "mean_difference": -0.11, "mean_absolute_difference_as_percent_of_the_mean_size": 4.4, "mean_absolute_difference_in_changes_between_members_as_percent_of_their_mean_size": 10.3}, "rev-vdW-DF2 against r²SCAN+rVV10": {"on_each_member's_sign": {"agree": 2, "disagree": 0}, "on_each_pair's_order": {"agree": 1, "disagree": 0}, "mean_difference": 0.26, "mean_absolute_difference_as_percent_of_the_mean_size": 10.4, "mean_absolute_difference_in_changes_between_members_as_percent_of_their_mean_size": 6.2}, "ωB97M-V against r²SCAN+rVV10": {"on_each_member's_sign": {"agree": 2, "disagree": 0}, "on_each_pair's_order": {"agree": 1, "disagree": 0}, "mean_difference": 0.25, "mean_absolute_difference_as_percent_of_the_mean_size": 10.0, "mean_absolute_difference_in_changes_between_members_as_percent_of_their_mean_size": 10.3}, "RPBE against r²SCAN+rVV10": {"on_each_member's_sign": {"agree": 2, "disagree": 0}, "on_each_pair's_order": {"agree": 1, "disagree": 0}, "mean_difference": 0.73, "mean_absolute_difference_as_percent_of_the_mean_size": 29.3, "mean_absolute_difference_in_changes_between_members_as_percent_of_their_mean_size": 43.3}}}]}